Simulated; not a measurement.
{"material": "amorphous Ti₃₁La₂₈Zr₂₄W₁₇ oxide", "family": "optical oxide films and glasses", "design": {"base": "Ti", "second": "La", "second_percent": 28, "third": "Zr", "third_percent": 24, "fourth": "W", "fourth_percent": 17}, "nominal_atomic_percent": {"La": 9.24, "O": 67.0, "Ti": 10.23, "W": 5.61, "Zr": 7.92}, "method": "The learned potential PET-MAD-S 1.6 cooled 6 melts of about 101 atoms (starting temperature 3300 to 4300 K) at 72 to 94 K/ps, with its pressure corrected to DFT's, to 45% of their starting temperature, and then to 300 K in a few ps. r²SCAN+rVV10 then relaxed each glass's atoms and volume at 0 K. Springs kept the hot anions from pairing. So fast a quench leaves more disorder than a real glass has, and the composition may really crystallise or unmix. VASP then calculated the cells in r²SCAN+rVV10 at one k-point, without spin. A cell counts as relaxed if no force is over 0.15 eV/Å. A learned potential proposes how the ions follow a strain or a field, and directions in which it slides are pinned. That can leave one cell's modulus a fifth too high. The moduli are Voigt's averages, an upper bound. Neighbours are counted within 1.32 times the cation's usual distance to its three nearest anions, and their means are over the cations. The mean bond length averages each kind of bond's median. The formation energy is from the elements' crystals and molecules, whose runs had their own cutoff and k-meshes, with no correction. The electrons' responses are plain r²SCAN's. The spectrum is of independent electrons on a finer mesh, with the empty bands raised by HSE06's shift. Tauc's line is fitted where α is 30,000 to 200,000 per cm, and no gap is given where it ends well below the cells' lowest transitions. The index is at 633 nm, from ε∞ in a finite field, with that spectrum's dispersion.", "check_against_measurements": {"summary": "Against measurements on dense films and bulk glasses of oxides and oxynitrides, this method's mean error, and its root-mean-square error in a change, were: density 1% low and 5% (45 cases); Young's modulus 18% low and 21% (29 cases); index 1% high and 3% (34 cases); dielectric constant κ 3% low and 37% (76 cases); Tauc gap 13% low and 23% (31 cases, and 1 with no value). Over amorphous materials of all sorts, they were 1% high and 2% for 50 bond lengths, and 1% high and 13% for 53 coordination numbers. No formation energy or thermal conductivity was compared.", "properties": {"density": {"bar": "met", "least_change_taken_as_resolved": "12%"}, "Young's modulus": {"bar": "missed, with an error in a change of 21% (23% among films), against a bar of 11% and 64% for predicting no change", "least_change_taken_as_resolved": "26%"}, "refractive index": {"bar": "missed, with an error in a change of 4.1% among films, against a bar of 3.5% and 19% for predicting no change", "least_change_taken_as_resolved": "7%"}, "dielectric constant κ": {"bar": "missed, with an error in a change of 37% (45% among films), against a bar of 15% and 90% for predicting no change", "least_change_taken_as_resolved": "57%"}, "Tauc gap": {"bar": "missed, with an error in a change of 23%, against a bar of 9% and 39% for predicting no change", "least_change_taken_as_resolved": "26%"}, "mean bond length": {"bar": "missed, with an error in a change of 2.7% among films, against a bar of 2% and 22% for predicting no change", "least_change_taken_as_resolved": "4%"}, "mean coordination number": {"bar": "missed, with an error in a change of 13% (15% among films), against a bar of 10% and 69% for predicting no change", "least_change_taken_as_resolved": "17%"}}}, "density_g_per_cm3": {"mean": 5.616, "standard_error": 0.035, "cells": 6}, "youngs_modulus_gpa": {"mean": 86.042, "standard_error": 3.043, "cells": 6}, "refractive_index": {"mean": 2.153, "standard_error": 0.013, "cells": 4}, "static_dielectric_constant": {"mean": 22.168, "standard_error": 0.965, "cells": 4}, "tauc_gap_ev": {"mean": 4.228, "standard_error": 0.033, "cells": 4}, "mean_coordination": {"mean": 6.275, "standard_error": 0.046, "cells": 6}, "mean_bond_length_angstrom": {"mean": 2.171, "standard_error": 0.008, "cells": 6}, "formation_energy_ev_per_atom": {"mean": -3.321, "standard_error": 0.003, "cells": 6}, "reuss_lower_bound_on_youngs_modulus_gpa": 73.236, "neighbours": {"La": {"O": {"number": 7.875, "median_distance_angstrom": 2.517}}, "O": {"La": {"number": 1.086, "median_distance_angstrom": 2.517}, "Ti": {"number": 0.815, "median_distance_angstrom": 1.919}, "W": {"number": 0.438, "median_distance_angstrom": 1.861}, "Zr": {"number": 0.751, "median_distance_angstrom": 2.126}}, "Ti": {"O": {"number": 5.339, "median_distance_angstrom": 1.919}}, "W": {"O": {"number": 5.235, "median_distance_angstrom": 1.861}}, "Zr": {"O": {"number": 6.354, "median_distance_angstrom": 2.126}}}, "spectrum": {"note": "Near and below the gap it includes the defect states that so fast a quench leaves.", "photon_energy_ev": [3.2, 3.7, 4.2, 4.7, 5.2, 5.7, 6.2, 6.7, 7.2], "epsilon_2": [0.0, 0.0, 0.014, 0.471, 1.806, 3.791, 4.71, 4.805, 4.887]}, "notes_on_the_results": {"remarks": ["HSE06's highest filled and lowest empty levels at Γ, which may be a defect's, lie 4.39, 3.98, 4.31, 4.16 eV apart in the cells. It puts the six levels on each side of the gap 1.10 eV further apart, on average, than r²SCAN does.", "Tauc's line is fitted to the cells' mean r²SCAN spectrum of independent electrons, raised by that much, where α is 30,000 to 200,000 cm⁻¹. α first reaches 10,000 cm⁻¹ at 4.40 eV and 100,000 cm⁻¹ at 5.00 eV.", "The cells' own indices are 2.137, 2.188, 2.129, 2.160, and those cells' mean density is 5.650 g/cm³."]}, "run_times": ["melt and quench on the learned potential PET-MAD-S 1.6 (with VASP's single points, to correct its pressure), 6 runs (97 to 103 atoms): 8,661 to 14,558 s each on 4 vCPUs (AMD EPYC).", "r²SCAN+rVV10 relaxation in VASP, 6 runs (97 to 103 atoms): 1,159 to 3,243 s each on 16 vCPUs (AMD EPYC, Intel Xeon).", "r²SCAN response to a field in VASP, 4 runs (97 to 103 atoms): 2,450 to 4,901 s each on 16 vCPUs (AMD EPYC, Intel Xeon).", "r²SCAN+rVV10 force constants in VASP, 4 runs (97 to 103 atoms): 882 to 1,284 s each on 16 vCPUs (AMD EPYC, Intel Xeon).", "r²SCAN+rVV10 elastic constants in VASP, 6 runs (97 to 103 atoms): 1,827 to 2,623 s each on 16 vCPUs (AMD EPYC).", "HSE06 levels in VASP, 4 runs (97 to 103 atoms): 496 to 662 s each on 16 vCPUs (AMD EPYC).", "r²SCAN optical spectrum in VASP, 4 runs (97 to 103 atoms): 903 to 1,698 s each on 16 vCPUs (AMD EPYC, Intel Xeon)."]}